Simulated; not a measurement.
{"formula": "Ba2RhPd3Sb4", "space_group": "P-4m2", "property": "electric field gradients and quadrupole couplings", "method": {"name": "r²SCAN", "program": "our DFT code", "known_error": "In our tests on 74 crystals, 83 quadrupole couplings of various elements lay typically 10% from the measured ones, and within 25% four times in five, though small ones can be far off."}, "notes": ["The gradients are for atoms at rest. Vzz is the tensor's principal value of largest size. A coupling is the size of eQVzz/h, for the isotope's tabulated quadrupole moment Q (Stone, IAEA, INDC(NDS)-0833, 2021). A site's number counts its element's sites in the structure's order.", "Spin–orbit coupling is left out, which can move the gradients at and beside Sb. In our tests it moved some heavy elements' by next to nothing, and Bi's in Bi₂Se₃ by over half."], "caution": "Some of these results are doubtful; see the notes after them.", "values": {"sites": {"Ba": {"Vzz_1e21_V_per_m2": -0.69, "asymmetry": 0.76, "isotope": "137Ba", "quadrupole_coupling_size_MHz": 3.91, "highest_NQR_line_MHz": 2.14}, "Rh": {"Vzz_1e21_V_per_m2": 1.14, "asymmetry": 0.0}, "Pd1": {"Vzz_1e21_V_per_m2": 2.58, "asymmetry": 0.0, "isotope": "105Pd", "quadrupole_coupling_size_MHz": 41.1, "highest_NQR_line_MHz": 12.3}, "Pd2": {"Vzz_1e21_V_per_m2": -1.27, "asymmetry": 0.13, "isotope": "105Pd", "quadrupole_coupling_size_MHz": 20.3, "highest_NQR_line_MHz": 6.07}, "Sb1": {"Vzz_1e21_V_per_m2": -25.1, "asymmetry": 0.0, "Vzz_axis": "along c", "isotope": "121Sb", "quadrupole_coupling_size_MHz": 329, "highest_NQR_line_MHz": 98.8}, "Sb2": {"Vzz_1e21_V_per_m2": -25.0, "asymmetry": 0.0, "Vzz_axis": "along c", "isotope": "121Sb", "quadrupole_coupling_size_MHz": 328, "highest_NQR_line_MHz": 98.3}, "Sb3": {"Vzz_1e21_V_per_m2": -2.0, "asymmetry": 0.67, "Vzz_axis": "at right angles to c", "isotope": "121Sb", "quadrupole_coupling_size_MHz": 26.3, "highest_NQR_line_MHz": 7.35}}}, "structure": {"cell": {"a": 4.755, "c": 10.759}, "sites": [["Ba", "2g", 0, 0.5, 0.2467], ["Rh", "1a", 0, 0, 0], ["Pd", "1b", 0.5, 0.5, 0], ["Pd", "2g", 0, 0.5, 0.6261], ["Sb", "1c", 0.5, 0.5, 0.5], ["Sb", "1d", 0, 0, 0.5], ["Sb", "2g", 0, 0.5, 0.8828]], "relaxed_in": "r²SCAN", "starting_structure": "a calculated one from the Alexandria database"}, "ground_state": {"method": "r²SCAN", "program": "our DFT code", "energy_above_hull_meV_per_atom": 23, "magnetic_order": "none"}, "notes_on_the_results": {"notes": ["By Löwdin's projections, Sb1's p orbital along the axis of Vzz holds 1.29 electrons, and the two across it 1.04 each on average; Sb2's p orbital along the axis of Vzz holds 1.29 electrons, and the two across it 1.04 each on average; Sb3's p orbital along the axis of Vzz holds 1.14 electrons, and the two across it 1.16 each on average. These counts move charge from anions to cations, so they compare only between sites with like neighbours, and to about 0.03 electron. In our tests such counts followed large changes of a gradient, but not always those of about 10%.", "The gradient at Pd1 and Pd2 is what is left of large parts that cancel. In our repeats of gradients over 0.3 × 10²¹ V/m² that passed our other checks, our DFT code's and VASP's sizes differed by over a quarter at 3 of 36 sites of Pd and 12 of 55 of Pt.", "At Ba, Rh, Pd1 and Pd2, a coarser mesh of k-points may change the gradient by up to a quarter, or by 0.04 × 10²¹ V/m² where it is small."]}, "run_times": {"this_property": ["Our DFT code, r²SCAN single point with electric field gradients, 2 runs (10 atoms): 19 s (768 k-points) and 34 s (1,620 k-points) on 16 vCPUs (AMD EPYC).", "Our DFT code, r²SCAN single point (10 atoms, 384 k-points): 63 s on 4 vCPUs (AMD EPYC).", "Together these used 18 vCPU-minutes."]}}